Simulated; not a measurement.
{"formula": "Cs2Ag2PuTe4", "space_group": "C2/m", "property": "band gap", "method": {"name": "HSE06, without phonons or spin–orbit coupling", "program": "dft", "known_error": "In our tests HSE06 left no gap in two magnets that are measured to have one of about 1 eV or more."}, "notes": ["The calculation keeps the crystal's symmetry, so it could miss a gap that needs orbitals or charges to order, or atoms to pair.", "The remaining notes are on the crystal's structure and ground state.", "A partly filled 5f shell has several states in r²SCAN, and a calculation can end in one that is up to 0.1 eV per atom above the lowest, with another gap and another ranking of the magnetic orders.", "The ground state's band edges weren't searched for again with spin–orbit coupling, so its gap with that may be too wide. The ground state's two gaps alone don't show whether spin–orbit coupling has inverted the bands.", "r²SCAN+rVV10 can choose the wrong magnetic order, or give one to a crystal that really has none."], "caution": "Some of these results are doubtful; see the notes after them.", "values": {"band_gap_eV": 0.0}, "structure": {"cell": {"a": 16.488, "b": 4.529, "c": 8.913, "beta": 108.64}, "sites": [["Cs", "4i", 0.1336, 0, 0.5675], ["Ag", "4i", 0.3171, 0, 0.0171], ["Pu", "2a", 0, 0, 0], ["Te", "4i", 0.1926, 0, 0.181], ["Te", "4i", 0.4854, 0, 0.228]], "relaxed_in": "r²SCAN+rVV10", "starting_structure": "a calculated one from the Alexandria database"}, "ground_state": {"method": "r²SCAN+rVV10", "program": "dft", "energy_above_hull_meV_per_atom": 0, "band_gap_eV": 0.19, "band_gap_with_spin_orbit_eV": 0.16, "magnetic_order": "antiferromagnetic"}, "notes_on_the_results": {"notes": ["HSE06 closes the semilocal gap, though in our runs on magnetic salts it nearly always widened so narrow a gap, so its electrons may have settled in another state.", "The valence and conduction bands overlap, by at least 0.40 eV.", "The remaining notes are on the crystal's structure and ground state.", "The ground state's moments on plutonium are the spins alone, without the orbital moments that spin–orbit coupling brings. The real moments on plutonium, and their order, may be quite different, or they may vanish."]}, "run_times": {"this_property": ["HSE06 single point with band energies, 3 runs (18 atoms, 12 k-points, bands at 6 k-points, spin-polarised): 23 to 31 min each on 32 vCPUs, summing to 82 min.", "PBEsol+U single point, 3 runs (18 atoms, 4 k-points, spin-polarised): 10 to 94 s each on 4 vCPUs (AMD EPYC), summing to 1.9 min.", "PBEsol+U search for the lowest filling of the orbitals (18 atoms, 4 k-points, spin-polarised, light settings): 3.2 min on 4 vCPUs (AMD EPYC).", "HSE06 single point with band energies, with its SCF unconverged, 2 runs (18 atoms, 12 k-points, bands at 6 k-points, spin-polarised): 3.0 to 5.6 min each on 32 vCPUs (AMD EPYC).", "Together these used 49 vCPU-hours."]}}